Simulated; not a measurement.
{"what": "The passage of one N₂ molecule from the gas through monolayer h-BN with a four-atom hole (one N and its three neighbours) whose 6 rim atoms are replaced by O.", "series": ["Gases through monolayer h-BN with a four-atom hole (one N and its three neighbours) whose 6 rim atoms are replaced by O (the gas changes)", "N₂ through openings in monolayer h-BN (the opening changes)"], "method": "Plane-wave PAW DFT in VASP 6.6.1, with Gaussian smearing of 0.01 eV, and a correction of the energy for the cell's dipole. Structures, and every value that names no other method, are from r²SCAN+rVV10 on Γ alone, at its own lattice constant. Structures, paths and vibrations are on quicker settings (450 eV, coarser grids and softer datasets), and the values under energies are single points at 500 eV. At each minimum and top the next lower total moment was tried too. So was the next higher, if the free guest and the empty sheet have that much, if moments were opposed, or if the gap for turning a spin was under 1.2 eV. Where a low-lying state had two or more unpaired electrons on separate atoms, one start with those opposed was tried as well. The values of HSE06+D3(BJ), rev-vdW-DF2, RPBE+D3(0) are single points at those structures, from r²SCAN+rVV10's lowest spin state and any of another total within 0.4 eV, and not their own minima or saddles. D3 is added by the library dftd3, with no three-body term. The periodic cell is neutral, with one guest, and the sheet free-standing, with no substrate or field. Spin is collinear, with no spin–orbit coupling. Energies are static, with no zero-point or thermal terms, except where they say so.", "search": "The learned potential PET-MAD-S 1.6 proposed the structures. It relaxed the gas from 36 random places and turns within the sheet, each at a fixed height and within 2.7 Å of the defect's middle, and from ten above it. From 1 of the lowest of those in which the gas and the sheet stayed whole, it pulled the gas out to both sides, which gave 1 whole way through. r²SCAN+rVV10 followed the lowest from end to end, by our own optimiser: each image was relaxed across the path, with a spring to its proposed place, and the saddles of any highest humps were then converged with no spring. A saddle's order was tested only in the gas's own vibrations. Minima were relaxed in r²SCAN+rVV10 with every atom free and the cell fixed. No way was tried on which the gas comes out in pieces or changes atoms with the sheet, and reactions weren't searched for, so a lower route or minimum may exist.", "lab_check": "This kind missed four of its five marks against measurements, in r²SCAN+rVV10, one of them only for want of two rates. The barriers out of bilayer silica's cage for Ar, Kr and Xe are 1% under, 11% over and 22% over those that we infer from release temperatures on Ru (Zhong et al., Adv. Funct. Mater. 29, 1806583), so their rise from Ar to Xe is 57% too steep. Ten wells on graphene are 19% deeper in all than values scaled from graphite's, and neon's twice as deep. Three wells' heights are within 4%. Of twelve measured limits on rates through perfect sheets, ten are met, and for two we have no rate. We found no measured barrier for a known vacancy, boundary or hole, so those are unchecked.", "known_errors": "The search can miss a lower path or minimum. Eight random cases were searched again, harder and from another seed: seven gave the same within 2 meV, and one a top 16% higher. In cells 1.8 times as large, three cases on graphene and h-BN had tops and wells within 7%. The other functionals are at the main one's lattice constant, so part of their spread is strain. In graphene and h-BN, RPBE gains about 0.8 eV for each Å by which the sheet's bonds lengthen in all, which can be most of a low barrier, and rev-vdW-DF2 a third of that. On the chalcogenides that turns the relaxations' noise into up to 0.01 eV, or all of helium's well. ", "definitions": "Energies count from the free, relaxed gas and the empty sheet, unless they say otherwise. The path runs from above the sheet to below it. A height is that of the gas's centre of mass over the sheet's middle plane, as that lies about the opening. A well is a minimum in which the gas is whole, and none of its atoms lies within 1.2 times their covalent radii's sum of one of the sheet's. A minimum that fails that test counts as bonded, but for a noble gas's. The energy that is simply called the well's is that of the lowest before the path's first hump, or where the faces are alike, of any deeper one after its last, whose mirror image would come first. One within the opening is any between the first and last humps, and can lie outside the sheet. The contacts are the shortest, and the tightest for the atoms' covalent radii, and needn't be whole shells. An element's widening is the mean move, away from the gas and within the sheet's plane, of its atom that is nearest to the gas and any up to 0.3 Å further. A tilt is the angle of the molecule's axis from the upward normal.", "empty_sheet": {"cell": "B33O6N29", "lattice_constant_A": 2.498, "faces_are_alike": true, "widest_straight_channel_radius_to_the_nuclei_A": 2.55, "buckling_A": 0.01, "cell_moment_muB": 0, "gap_between_the_cells_levels_at_Γ_eV": {"r²SCAN+rVV10": 5.37, "HSE06+D3(BJ)": 5.85}, "about": "It was relaxed from the lowest form that an earlier search, in our DFT code, had found from starts near the plain cut. One whose atoms have hopped to other sites could be lower.", "largest_move_as_the_opening_relaxed_A": 0.1}, "free_gas": {"bonds_A": ["N–N 1.098"], "moment_muB": 0}, "energies": {"top_over_the_free_gas_eV": {"r²SCAN+rVV10": 0.72, "HSE06+D3(BJ)": 0.85, "rev-vdW-DF2": 0.87, "RPBE+D3(0)": 1.05}, "well_over_the_free_gas_eV": {"r²SCAN+rVV10": -0.149, "HSE06+D3(BJ)": -0.136, "rev-vdW-DF2": -0.14, "RPBE+D3(0)": -0.132}, "top_over_the_well_eV": {"r²SCAN+rVV10": 0.87, "HSE06+D3(BJ)": 0.99, "rev-vdW-DF2": 1.01, "RPBE+D3(0)": 1.18}}, "agreement": {"top_over_the_free_gas": "The 4 functionals span 0.33 eV (46% of r²SCAN+rVV10's value), and agree on the sign.", "well_over_the_free_gas": "The 4 functionals span 0.017 eV (11% of r²SCAN+rVV10's value), and agree on the sign.", "note": "At the top the sheet's bonds are 0.17 Å shorter in all than when it is empty. By a fit across our cases, that alone raises RPBE+D3(0)'s value by about 0.1 eV, as the sheet isn't at its own lattice constant, so the spread here isn't that of the fully relaxed methods."}, "the_gas's_vibrations_per_cm": {"about": "Harmonic, with the sheet held still, and negative where imaginary. Those under about 100 are within the noise.", "free": [2467], "at_the_top": [238, 245, 252, 258, 2488], "along_the_path": -112}, "what_zero_point_energy_would_add_to_the_top_eV": 0.063, "rates": {"about": "Passages a second through one opening, from the gas at 1 bar, by harmonic transition-state theory with no tunnelling: the prefactor times exp(−top/kT). The prefactor has the ideal gas's free energy, and its vibrations and zero-point energy, free and at the top, with the sheet held still and soft or imaginary modes taken as at least 50 cm⁻¹. It counts one saddle, however many alike there are, and assumes that the opening is empty, so it's rough, by a factor of ten or more. A method whose rate would exceed that at which the gas arrives at the channel is left out.", "at_25_C": {"the_gas's_entropy_J_per_mol_K": 192, "log10_of_arrivals_per_s": 8.8, "log10_of_the_prefactor_per_s": 3.9, "log10_of_the_rate_per_s": {"r²SCAN+rVV10": -8.3, "HSE06+D3(BJ)": -10.5, "rev-vdW-DF2": -10.8, "RPBE+D3(0)": -13.9}, "spread_in_decades": 5.6}, "at_400_C": {"the_gas's_entropy_J_per_mol_K": 216, "log10_of_arrivals_per_s": 8.6, "log10_of_the_prefactor_per_s": 4.5, "log10_of_the_rate_per_s": {"r²SCAN+rVV10": -0.9, "HSE06+D3(BJ)": -1.9, "rev-vdW-DF2": -2.0, "RPBE+D3(0)": -3.4}, "spread_in_decades": 2.5}}, "well_before_the_top": {"height_A": 2.42, "from_the_axis_A": 0.1, "tilt_degrees": 87, "own_bonds_A": ["N–N 1.099"], "closest_contacts_A": ["N to B 3.34", "N to O 3.18", "N to O 3.18", "N to O 3.23", "N to O 3.32", "N to B 3.56"], "bader_charge_e": 0.0, "largest_move_of_a_sheet_atom_A": 0.08, "cell_moment_muB": 0, "gap_between_the_cells_levels_at_Γ_eV": {"r²SCAN+rVV10": 5.1, "HSE06+D3(BJ)": 5.86}}, "top_of_the_path": {"height_A": -0.01, "from_the_axis_A": 0.01, "tilt_degrees": 5, "own_bonds_A": ["N–N 1.095"], "closest_contacts_A": ["N to O 2.63", "N to O 2.64", "N to O 2.64", "N to O 2.64", "N to O 2.65", "N to O 2.65"], "bader_charge_e": -0.01, "widening_A": {"O": 0.04}, "largest_move_of_a_sheet_atom_A": 0.24, "cell_moment_muB": 0, "gap_between_the_cells_levels_at_Γ_eV": {"r²SCAN+rVV10": 5.4, "HSE06+D3(BJ)": 5.88}, "energy_of_deforming_the_sheet_alone_eV": 0.07}, "path": {"about": "In r²SCAN+rVV10 on the quicker settings, with the smearing's entropy. Here energies count from the first image, in which the gas is already near the sheet, at about -0.07 eV from the free gas. The images include the saddles that were climbed. The others are only roughly relaxed, on springs, and can lie a few per cent over those. Of two humps that mirror each other only one was climbed.", "images_height_A": [3.33, 2.82, 2.29, 1.88, 1.44, 0.95, 0.45, -0.01, -0.54, -1.02, -1.55, -1.98, -2.28, -2.82, -3.33], "images_eV": [0.0, -0.04, -0.04, 0.05, 0.18, 0.42, 0.68, 0.79, 0.64, 0.38, 0.14, 0.03, -0.06, -0.05, -0.01], "images_tilt_degrees": [46, 51, 51, 23, 2, 7, 7, 5, 6, 4, 4, 20, 62, 64, 58], "saddles": [{"height_A": -0.01, "eV": 0.79}]}, "structures": {"about": "Cartesian positions in Å, from r²SCAN+rVV10, of the guest and then of 24 of the sheet's atoms about its way.", "cell": [[14.99, 0.0, 0.0], [-7.495, 12.982, 0.0], [0.0, 0.0, 14.0]], "empty": ["B -2.44 2.88 0.00", "O -1.20 2.25 0.00", "N -2.49 4.33 0.00", "B 1.27 -3.55 0.00", "O 1.35 -2.17 0.00", "O 2.55 -0.08 0.00", "B 0.00 2.92 0.00", "O 1.20 2.25 0.00", "N 0.00 4.36 0.00", "B 2.53 -1.46 0.00", "N 3.77 -2.18 0.00", "B 3.71 0.67 0.00", "B 2.44 2.88 0.00", "N 3.69 2.13 0.00", "N -4.99 -0.01 0.00", "N -2.50 -4.32 0.00", "N -3.77 -2.18 0.00", "B -3.71 0.67 0.00", "O -2.55 -0.08 0.00", "N -3.69 2.13 0.00", "B -1.27 -3.55 0.00", "N 0.00 -4.26 0.00", "B -2.53 -1.46 0.00", "O -1.35 -2.17 0.00"], "well_before_the_top": ["N 0.33 0.35 2.43", "N -0.54 -0.32 2.37", "B -2.44 2.88 -0.02", "O -1.20 2.25 -0.02", "N -2.49 4.33 0.00", "B 1.27 -3.55 0.00", "O 1.35 -2.17 0.01", "O 2.55 -0.09 0.00", "B 0.00 2.92 -0.01", "O 1.20 2.25 -0.03", "N 0.00 4.36 0.01", "B 2.53 -1.46 0.01", "N 3.77 -2.18 0.03", "B 3.71 0.67 0.00", "B 2.44 2.88 -0.01", "N 3.68 2.13 -0.01", "N -4.99 -0.01 -0.01", "N -2.50 -4.32 -0.02", "N -3.77 -2.18 -0.01", "B -3.71 0.67 -0.04", "O -2.55 -0.09 -0.08", "N -3.68 2.13 -0.03", "B -1.27 -3.55 -0.04", "N 0.00 -4.25 -0.02", "B -2.53 -1.46 -0.06", "O -1.35 -2.17 -0.08"], "top_of_the_path": ["N -0.05 -0.02 -0.56", "N 0.04 0.01 0.54", "B -2.45 2.89 0.02", "O -1.21 2.29 -0.05", "N -2.50 4.34 0.03", "B 1.28 -3.56 -0.01", "O 1.38 -2.19 -0.10", "O 2.59 -0.10 -0.17", "B 0.00 2.95 -0.08", "O 1.21 2.29 -0.13", "N 0.00 4.37 -0.04", "B 2.55 -1.47 -0.11", "N 3.79 -2.19 -0.05", "B 3.73 0.67 -0.12", "B 2.45 2.89 -0.11", "N 3.69 2.13 -0.11", "N -5.00 -0.01 0.07", "N -2.51 -4.33 0.05", "N -3.79 -2.19 0.09", "B -3.73 0.67 0.12", "O -2.59 -0.10 0.23", "N -3.69 2.13 0.07", "B -1.28 -3.56 0.10", "N 0.00 -4.26 0.05", "B -2.55 -1.47 0.18", "O -1.38 -2.20 0.22"]}, "run_times": ["r²SCAN+rVV10 relaxations of the perfect sheet's unit in VASP, at eight lattice constants (2 atoms): 412 s on 8 vCPUs (AMD EPYC).", "r²SCAN+rVV10 relaxation in VASP, with any trials of other spin states, 5 runs (68 to 70 atoms): 237 to 3,506 s each on 16 vCPUs (AMD EPYC, Intel Xeon).", "r²SCAN+rVV10 relaxation in VASP, with any trials of other spin states (2 atoms): 235 s on 8 vCPUs (AMD EPYC).", "a search for resting places and paths, by the learned potential PET-MAD-S 1.6 (70 atoms): 269 s on 8 vCPUs (AMD EPYC).", "r²SCAN+rVV10 relaxation of one image across its path, in VASP, 15 runs (70 atoms): 173 to 351 s each on 16 vCPUs (AMD EPYC, Intel Xeon).", "r²SCAN+rVV10 search for a saddle in VASP, with the guest's vibrations and any trials of other spin states there (70 atoms): 1,401 s on 16 vCPUs (AMD EPYC).", "single points in VASP, with any trials of other spin states, by r²SCAN+rVV10, rev-vdW-DF2, RPBE+D3(0), 3 runs (68 to 70 atoms): 448 to 576 s each on 16 vCPUs (AMD EPYC, Intel Xeon).", "single points in VASP, with any trials of other spin states, by r²SCAN+rVV10, HSE06+D3(BJ), 3 runs (68 to 70 atoms): 345 to 390 s each on 32 vCPUs (AMD EPYC).", "single points in VASP, with any trials of other spin states, by r²SCAN+rVV10 (68 atoms): 196 s on 16 vCPUs (AMD EPYC).", "the guest's vibrations by finite differences, in r²SCAN+rVV10, in VASP (2 atoms): 489 s on 8 vCPUs (AMD EPYC).", "single points in VASP, with any trials of other spin states, by r²SCAN+rVV10, rev-vdW-DF2, RPBE+D3(0) (2 atoms): 128 s on 8 vCPUs (AMD EPYC).", "single points in VASP, with any trials of other spin states, by r²SCAN+rVV10, HSE06+D3(BJ) (2 atoms): 149 s on 8 vCPUs (AMD EPYC).", "single points in VASP, with any trials of other spin states, by r²SCAN+rVV10 (2 atoms): 56 s on 8 vCPUs (AMD EPYC)."]}